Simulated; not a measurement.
{"formula": "C6H4CdN6O8Pb2", "space_group": "C2/c", "property": "relaxed structure and formation energy", "method": {"name": "r²SCAN+rVV10", "program": "dft", "known_error": "On molecular and organic crystals with hydrogen in our tests, none with a Hubbard U, it put 14 formation energies 0.1 eV per atom below their measured enthalpies, and made volumes 5% too small, on average. Its competing phases and elements may have used any of our builds. Put on one zero, their energies agreed within 0.13 meV per atom in nine of ten, but about one magnetic run in fifty ended in another state."}, "notes": ["The values with spin–orbit coupling rest on a further run, with no atom moved. All the others leave it out. In our tests on four compounds of Pb, formation energies lay 0.12 eV per atom below measured enthalpies on average without the coupling, and 0.03 below with it.", "The hull is built from a list of measured and predicted phases of these elements, in the same method. Most of those were relaxed by a learned potential and then loosely by DFT, which in a few left the potential's cell as it was.", "Without spin–orbit coupling, which lowers free atoms of Tl, Pb, Bi and Po, the cohesive energy is too high.", "The groups are judged by their atoms' distances, and leave out bonds to metals.", "A label such as C1 counts that element's sites, in the structure's order.", "Our list of phases has no other structure of this formula, so none was compared.", "The gap in r²SCAN+rVV10 is typically 20 to 30% too narrow, by our tests.", "With spin–orbit coupling a gap in r²SCAN+rVV10 is usually too narrow, so it needn't be nearer the real one than the gap without."], "caution": "Some of these results are doubtful; see the notes after them.", "values": {"formation_energy_eV_per_atom": -0.857, "energy_above_hull_meV_per_atom": 0, "cohesive_energy_eV_per_atom": 5.11, "band_gap_eV": 4.21, "gap_is_direct": true, "least_direct_gap_eV": 4.21, "density_g_per_cm3": 4.72, "volume_Å3_per_atom": 10.61, "magnetic_order": "none", "formation_energy_with_spin_orbit_eV_per_atom": -0.833, "band_gap_with_spin_orbit_eV": 4.06, "least_direct_gap_with_spin_orbit_eV": 4.06, "covalent_groups_of_non_metals_per_formula_unit": {"C3HN3O3": 2, "OH": 2}, "dimensions_of_bonding": 3, "is_polar": false, "nearest_neighbours_Å": {"O–H": 0.98, "N–H": 1.03, "C–O": 1.25, "C–N": 1.34, "Cd–O": 2.24, "Pb–O": 2.33}, "neighbours": {"Pb": "6 O (2 at 2.33 to 2.39 and 4 at 2.74 to 2.97 Å) and 1 N at 2.56 Å [1 more O at 3.06 Å]", "Cd": "6 O (2 at 2.24, 2 at 2.63 and 2 at 2.91 Å) and 2 N at 2.31 Å", "C1, C2 and C3": "1 O at 1.25 to 1.26 Å and 2 N at 1.34 to 1.37 Å", "O1": "1 H at 0.98 Å, 1 Cd at 2.24 Å and 2 Pb at 2.33 and 2.39 Å", "O2 and O3": "1 C at 1.25 to 1.26 Å, 2 Pb at 2.74 to 2.97 Å and 1 Cd at 2.63 to 2.91 Å", "O4": "1 C at 1.26 Å", "N1": "2 C at 1.35 and 1.37 Å (119° apart) and 1 Cd at 2.31 Å", "N2": "2 C at 1.34 and 1.36 Å (120° apart) and 1 Pb at 2.56 Å", "N3": "1 H at 1.03 Å and 2 C at 1.37 Å (C–N–C 122°)", "H1": "1 O at 0.98 Å, facing 1 O at 1.82 Å (O–H···O 162°)", "H2": "1 N at 1.03 Å, facing 1 O at 1.75 Å (N–H···O 170°)"}, "shortest_distances_of_other_pairs_Å": {"Cd–C": 2.98, "Pb–C": 3.25, "Pb–Pb": 3.73, "Pb–Cd": 3.82}, "lowest_mixture_of_other_formulas": [{"formula": "C3H6N6", "space_group": "P2_1/c", "share_of_atoms": 0.37, "formation_energy_eV_per_atom": -0.23}, {"formula": "CdCO3", "space_group": "R-3c", "share_of_atoms": 0.185, "formation_energy_eV_per_atom": -1.547, "structure_is_from": "the Materials Project"}, {"formula": "PbCO3", "space_group": "Pnma", "share_of_atoms": 0.185, "formation_energy_eV_per_atom": -1.531, "structure_is_from": "the Materials Project"}, {"formula": "Pb2O(CO3)", "space_group": "P2_12_12_1", "share_of_atoms": 0.13, "formation_energy_eV_per_atom": -1.475, "structure_is_from": "the Materials Project"}, {"formula": "N2", "space_group": "P4_2/mnm", "share_of_atoms": 0.074, "formation_energy_eV_per_atom": -0.047, "structure_is_from": "the Materials Project"}, {"formula": "C", "share_of_atoms": 0.056}], "energy_above_that_mixture_meV_per_atom": -7}, "measured": ["Measured at an unlisted temperature: a = 15.950 Å, b = 7.025 Å, c = 12.027 Å and β = 118.91° (Meng et al., Dalton Transactions, 2019; COD 7703663). The relaxed volume is 2.8% smaller. In the measured cell, the relaxed fractional coordinates put every atom but H within 0.06 Å of its measured place, and every H within 0.24 Å. A measured place of H is often rough, above all where it was found with X-rays, which hardly see H and put it too near the atom that it is bonded to.", "Measured: volume 10.92 Å³/atom (293 K, diffraction)."], "structure": {"cell": {"a": 15.945, "b": 6.865, "c": 11.97, "beta": 118.97}, "sites": [["Pb", "8f", 0.056, 0.2108, 0.1096], ["Cd", "4e", 0, 0.7608, 0.25], ["C", "8f", 0.1517, 0.4829, 0.9538], ["C", "8f", 0.1781, 0.0166, 0.459], ["C", "8f", 0.228, 0.3699, 0.8421], ["O", "8f", 0.0413, 0.1363, 0.6056], ["O", "8f", 0.08, 0.4993, 0.9696], ["O", "8f", 0.1002, 0.0723, 0.367], ["O", "8f", 0.2247, 0.285, 0.7469], ["N", "8f", 0.1456, 0.3987, 0.8486], ["N", "8f", 0.1845, 0.0751, 0.0616], ["N", "8f", 0.2389, 0.4524, 0.5466], ["H", "8f", 0.1052, 0.1943, 0.6386], ["H", "8f", 0.242, 0.3925, 0.6274]], "relaxed_in": "r²SCAN+rVV10", "before_relaxation": {"source": "a measured one from the Crystallography Open Database", "space_group": "C2/c", "cell": {"a": 15.95, "b": 7.025, "c": 12.027, "beta": 118.91}, "sites": [["Pb", "8f", 0.0559, 0.2052, 0.108], ["Cd", "4e", 0, 0.7596, 0.25], ["C", "8f", 0.1491, 0.4802, 0.9515], ["C", "8f", 0.1796, 0.0152, 0.4601], ["C", "8f", 0.2274, 0.3706, 0.8406], ["O", "8f", 0.041, 0.1334, 0.605], ["O", "8f", 0.0788, 0.4958, 0.9671], ["O", "8f", 0.1037, 0.0694, 0.3697], ["O", "8f", 0.2258, 0.2892, 0.7487], ["N", "8f", 0.145, 0.3963, 0.8477], ["N", "8f", 0.1852, 0.075, 0.0626], ["N", "8f", 0.2371, 0.4541, 0.5437], ["H", "8f", 0.098, 0.189, 0.643], ["H", "8f", 0.2396, 0.3909, 0.6065]]}}, "notes_on_the_results": {"notes": ["DFT reaches this structure both by itself and after a learned potential has taken the relaxation's first steps. No distortion of lower symmetry was looked for, except any that an order of spins or orbitals brings, so the crystal may be unstable against one.", "Through its 6 O and 1 N, Pb shares a face with 1 Cd, edges with 3 Pb and 1 Cd, and corners with 1 Cd and 6 C. Through its 6 O and 2 N, Cd shares faces with 2 Pb, edges with 2 Pb and 2 C, and corners with 2 Pb and 4 C. Through its 1 O and 2 N, C1 shares an edge with 1 Cd, and corners with 2 Pb and 2 C (C–N–C 119 to 122°). Through its 1 O and 2 N, C2 shares corners with 3 Pb, 1 Cd and 2 C (C–N–C 120 to 122°). Through its 1 O and 2 N, C3 shares corners with 1 Pb, 1 Cd and 2 C (C–N–C 119 to 120°).", "The formation energy is relative to fcc Pb, hcp Cd, graphite, O₂ molecules, N₂ molecules and H₂ molecules.", "The relaxed crystal is itself among the listed phases, and the Materials Project or the COD lists a sample in its space group.", "No moments survive from a start with parallel spins.", "The band gap is direct, at Γ. The conduction bands are as low at a point near k = (0.21, 0, −0.31), to within 0.01 eV. Here k is in the reciprocal axes of the conventional cell.", "Its band edges weren't searched for again with spin–orbit coupling, so its gap with that may be too wide."]}, "run_times": {"relaxation_and_ground_state": ["The learned potential PET-MAD, first guess at the structure, which DFT may not use (54 atoms): 24 s on 4 vCPUs (AMD EPYC).", "r²SCAN+rVV10 single point, 4 runs (54 atoms): from 7 s (12 k-points) to 18 s (24 k-points, spin-polarised) on 16 vCPUs (AMD EPYC), summing to 59 s.", "r²SCAN+rVV10 relaxation, 2 runs (54 atoms): 21 s (12 k-points, 8 steps) and 26 s (24 k-points, 9 steps) on 16 vCPUs (AMD EPYC).", "r²SCAN+rVV10 single point with band energies, 4 runs (54 atoms, 24 k-points): from 9 s (bands at 6 k-points) to 22 s (bands at 52 k-points) on 16 vCPUs (AMD EPYC), summing to 57 s.", "r²SCAN+rVV10+SOC single point with band energies (54 atoms, 12 k-points, bands at 13 k-points): 35 s on 16 vCPUs (AMD EPYC).", "Together these used 54 vCPU-minutes."]}}